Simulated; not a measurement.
{"formula": "LaMnNiGe2", "space_group": "I-4m2", "property": "magnetic ordering temperature, exchange couplings and magnons", "method": {"name": "r²SCAN linear response, with a classical Monte Carlo", "program": "The DFT code and UppASD 6.0.2"}, "notes": ["These values belong to the calculated collinear order, which may well not be the real one, and another order would have others.", "The spins are turned slightly, with all the electrons free to relax, and the energy is mapped on E = −Σ J e·e over pairs of unit vectors, so a positive J favours parallel spins.", "The Curie–Weiss temperature is much rougher than an ordering temperature, and can have the wrong sign where couplings compete.", "A coupling's neighbours are the number of such pairs that an atom of its first site has, on average.", "The remaining notes are on the crystal's structure and ground state.", "r²SCAN can give a metal moments that are too large, or that the real one lacks, and can choose the wrong order."], "values": {"curie_temperature_K": 537, "mean_field_temperature_K": 650, "curie_weiss_temperature_K": 650, "model_keeps_the_order": true, "magnon_bandwidth_meV": 114, "spin_wave_stiffness_meV_Å2": 425, "exchange_stiffness_pJ_per_m": 7.6, "mean_spins_with_what_they_induce_μB": {"Mn": 4.1}, "chief_couplings": [{"pair": "Mn–Mn", "distance_Å": 4.21, "neighbours": 4, "J_meV": 20.1}, {"pair": "Mn–Mn", "distance_Å": 5.95, "neighbours": 4, "J_meV": 1.1}, {"pair": "Mn–Mn", "distance_Å": 5.99, "neighbours": 8, "J_meV": 8.5}, {"pair": "Mn–Mn", "distance_Å": 8.44, "neighbours": 16, "J_meV": 0.43}, {"pair": "Mn–Mn", "distance_Å": 9.41, "neighbours": 8, "J_meV": -0.8}, {"pair": "Mn–Mn", "distance_Å": 11.9, "neighbours": 4, "J_meV": 1.1}]}, "structure": {"cell": {"a": 4.207, "c": 10.397}, "sites": [["La", "2a", 0, 0, 0], ["Mn", "2c", 0, 0.5, 0.25], ["Ni", "2d", 0, 0.5, 0.75], ["Ge", "4e", 0, 0, 0.3743]], "relaxed_in": "r²SCAN", "starting_structure": "a calculated one from the Alexandria database"}, "ground_state": {"method": "r²SCAN", "program": "dft", "energy_above_hull_meV_per_atom": 19, "magnetic_order": "ferromagnetic"}, "notes_on_the_results": {"notes": ["In this calculation it is a metal. The moment on Ni (0.29 μB) counts as induced, and not as a spin. Induced moments are by Hirshfeld's partitioning.", "All of one atom's couplings add up to: Mn +168 meV. The model fades them out between 12 and 24 Å, and each sum is of the faded ones, though the chief couplings are given whole.", "In the model this order is stable against every small turn, so no spiral, canting or other order lies lower.", "The magnons are from linear spin-wave theory without anisotropy. Their stiffness is the geometric mean of three principal values that run from 320 to 730 meV Å². The higher magnons would be broadened by the electrons' spin flips.", "The response is on a k-mesh of 1,125 points, with a smearing of 0.1 eV.", "A metal's distant couplings converge slowly. In our test on 142 metals of up to 16 atoms, by the force theorem, a k-mesh 1.5 times as fine, with the couplings faded out by 36 Å, changed the mean-field temperature by a median 1%. It changed those stiffnesses and magnon speeds that we would give as values by a median 3%, and one in ten by over 14%, and it reversed the order's stability against small turns in 9 of the metals."]}, "run_times": {"this_property": ["r²SCAN single point (5 atoms, 147 k-points, spin-polarised, light settings): 9 s on 4 vCPUs (AMD EPYC).", "r²SCAN single point with exchange couplings (5 atoms, 1,125 k-points, spin-polarised): 14 min on 4 vCPUs (Intel Xeon).", "UppASD, classical Heisenberg Monte Carlo temperature scan with the model's ground state and spin waves (1 spin and 320 couplings per cell, supercells of some thousands of spins): 5.0 min on 2 vCPUs (AMD EPYC).", "Together these used 65 vCPU-minutes."]}}